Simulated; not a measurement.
{"formula": "Ag2HgSnSeS3", "space_group": "Cm", "property": "Seebeck coefficient against doping and temperature", "of": {"carriers": "electrons"}, "method": {"name": "Boltzmann equation at a constant relaxation time, on HSE06's bands with spin–orbit coupling, as our own script fitted them to its levels and r²SCAN's", "program": "The DFT code and BoltzTraP2 26.3.1", "known_error": "In our tests on 16 doped crystals with gaps under 1 eV in r²SCAN, it missed 66 measured coefficients by 20 μV/K in the median, and nine in ten by under 70."}, "notes": ["BoltzTraP2 interpolated the bands from 381 k-points that symmetry leaves distinct, and misses further points near the edges by about 1 meV.", "Each mass is that of one parabolic band with as many electrons and the same conductivity or Seebeck coefficient. Those are of the electrons alone, and count the undoped crystal's own among them.", "The values without an axis are for grains of all orientations side by side. In so low a symmetry the axes are the conductivity's principal ones, which are found anew at each doping and temperature.", "While one sign of carrier conducts, the coefficient depends on how the relaxation time changes with energy, and not on its length. The second set of values has scattering in proportion to the density of states, which in doped crystals missed measurements by more, nearly always falling short, and sometimes had the wrong sign.", "The highest power factor is sought among the dopings of 10¹⁷ to 10²¹ per cm³ that give the coefficient the carriers' own sign, and leave the Fermi level within 0.5 eV of the gap.", "Doping only moves the Fermi level in the static crystal's bands, which is crude at 10²¹ per cm³. Phonon drag and polarons are left out, and whether the crystal can be so doped or so heated isn't calculated.", "The remaining notes are on the crystal's structure and ground state.", "r²SCAN+rVV10 puts Cu's and Ag's filled d levels too high, so such a compound's gap is typically 0.6 to 1.1 eV too narrow, and can close."], "caution": "Some of these results are doubtful; see the notes after them.", "structure": {"cell": {"a": 8.248, "b": 8.095, "c": 7.247, "beta": 124.25}, "sites": [["Ag", "4b", 0, 0.2255, 0], ["Hg", "2a", 0.467, 0, 0.4842], ["Sn", "2a", 0.9743, 0, 0.4834], ["Se", "2a", 0.3469, 0, 0.7519], ["S", "2a", 0.8492, 0, 0.7147], ["S", "4b", 0.3644, 0.2616, 0.2384]], "relaxed_in": "r²SCAN+rVV10", "starting_structure": "a calculated one from the Open Quantum Materials Database"}, "values": {"net_doping_per_cm3": [1e+18, 1e+19, 1e+20, 1e+21], "seebeck_coefficient_microvolt_per_K": {"300 K": [-228, -81, -24, null], "600 K": [-321, -146, -49, null], "900 K": [-369, -196, -73, null]}, "seebeck_coefficient_with_scattering_by_density_of_states_microvolt_per_K": {"300 K": [-176, -43, -3, null], "600 K": [-260, -90, -9, null], "900 K": [-309, -131, -17, null]}, "seebeck_coefficient_by_axis_microvolt_per_K": {"best conducting": {"300 K": [-228, -82, -25, null], "600 K": [-322, -147, -49, null], "900 K": [-374, -197, -75, null]}, "second": {"300 K": [-228, -81, -24, null], "600 K": [-320, -146, -48, null], "900 K": [-361, -195, -72, null]}, "third": {"300 K": [-228, -81, -24, null], "600 K": [-321, -147, -48, null], "900 K": [-371, -197, -73, null]}}, "conductivity_over_relaxation_time_1e18_per_ohm_m_s": {"300 K": [0.21, 1.8, 12, null], "600 K": [0.19, 1.7, 11, null], "900 K": [0.18, 1.6, 11, null]}, "conductivity_over_relaxation_time_by_axis_1e18_per_ohm_m_s": {"best conducting": {"300 K": [0.22, 1.9, 12, null], "600 K": [0.2, 1.8, 12, null], "900 K": [0.18, 1.6, 12, null]}, "second": {"300 K": [0.21, 1.8, 11, null], "600 K": [0.19, 1.7, 11, null], "900 K": [0.17, 1.6, 11, null]}, "third": {"300 K": [0.2, 1.8, 11, null], "600 K": [0.18, 1.6, 11, null], "900 K": [0.17, 1.5, 11, null]}}, "undoped_seebeck_coefficient_microvolt_per_K": {"600 K": -474, "900 K": -317}, "undoped_seebeck_coefficient_with_scattering_by_density_of_states_microvolt_per_K": {"600 K": -680, "900 K": -442}, "undoped_seebeck_coefficient_by_axis_microvolt_per_K": {"best conducting": {"600 K": -285, "900 K": -199}, "second": {"600 K": -575, "900 K": -399}, "third": {"600 K": -606, "900 K": -373}}, "undoped_conductivity_over_relaxation_time_1e18_per_ohm_m_s": {"600 K": 0.0014, "900 K": 0.041}, "undoped_conductivity_over_relaxation_time_by_axis_1e18_per_ohm_m_s": {"best conducting": {"600 K": 0.0016, "900 K": 0.045}, "second": {"600 K": 0.0014, "900 K": 0.039}, "third": {"600 K": 0.0013, "900 K": 0.038}}, "undoped_carriers_of_each_sign_per_cm3": {"600 K": 6500000000000000.0, "900 K": 2.1e+17}, "fermi_level_above_the_conduction_band_bottom_eV": {"300 K": [0.0, 0.12, 0.44, null], "600 K": [-0.06, 0.1, 0.43, null], "900 K": [-0.14, 0.06, 0.42, null]}, "conductivity_mass_in_electron_masses": {"300 K": [0.13, 0.15, 0.24, null], "600 K": [0.15, 0.16, 0.25, null], "900 K": [0.17, 0.18, 0.25, null]}, "seebeck_mass_in_electron_masses": {"300 K": [0.12, 0.13, 0.17, null], "600 K": [0.13, 0.14, 0.18, null], "900 K": [0.14, 0.14, 0.18, null]}, "highest_power_factor_over_relaxation_time_1e10_W_per_m_K2_s": {"300 K": 1.3, "600 K": 3.7, "900 K": 6.7}, "doping_at_that_power_factor_per_cm3": {"300 K": 4e+18, "600 K": 1e+19, "900 K": 3e+19}, "seebeck_coefficient_at_that_power_factor_microvolt_per_K": {"300 K": -132, "600 K": -132, "900 K": -132}, "gap_of_these_bands_eV": 0.83}, "ground_state": {"method": "r²SCAN+rVV10", "program": "dft", "energy_above_hull_meV_per_atom": 31, "magnetic_order": "none"}, "notes_on_the_results": {"notes": ["The bands are r²SCAN's, corrected by a fit to HSE06's own levels at 49 k-points. Near the edges the fit misses a point that is left out of it by about 7 meV, on average.", "The bands have a gap of 0.83 eV, against a gap of 0.22 eV in r²SCAN with spin–orbit coupling. HSE06 was made self-consistent on a thin k-mesh, which can widen a narrow gap by about 0.05 eV.", "Within 0.3 eV of their bottom, the conduction bands have minima at Γ (one valley).", "The undoped crystal's own electrons and holes change the coefficient by 10 μV/K or more up to 10¹⁸ per cm³ at 900 K, and the second set's often at heavier doping and lower temperature too. Those values hang on the gap, and on giving electrons and holes the same relaxation time.", "The undoped values hang on the gap, and the coefficient above all on the assumption that electrons and holes have the same relaxation time. At 600 K they hold only for a perfect crystal, since a real one's defects can outnumber so few carriers. At 300 K the gap is too wide for the sums to give them.", "A null Seebeck coefficient at one doping is where the Fermi level would lie over 0.5 eV beyond the gap, which wasn't calculated."]}, "run_times": {"this_property": ["r²SCAN single point, 2 runs (8 atoms): 11 s (60 k-points) and 26 s (200 k-points) on 4 vCPUs (AMD EPYC).", "r²SCAN single point with band energies (8 atoms, 128 k-points, bands at 172 k-points): 17 s on 16 vCPUs (AMD EPYC).", "r²SCAN single point with band energies (8 atoms, 128 k-points, bands at 5 k-points): 18 s on 4 vCPUs (AMD EPYC).", "r²SCAN+SOC single point with band energies, 9 runs (8 atoms, 100 k-points): from 16 s (bands at 8 k-points) to 53 s (bands at 131 k-points) on 16 vCPUs, summing to 4.3 min.", "Gaussian-process model of a hybrid's correction to the bands, 3 runs: 1 to 3 s each on 4 vCPUs (AMD EPYC), summing to 6 s.", "HSE06+SOC single point with band energies, 2 runs (8 atoms, 16 k-points, light settings): 3.1 min (bands at 18 k-points) and 3.4 min (bands at 23 k-points) on 16 vCPUs (AMD EPYC).", "BoltzTraP2, band interpolation and Boltzmann transport (8 atoms, 10 bands, 381 irreducible k-points): 23 s on 4 vCPUs (AMD EPYC).", "BoltzTraP2, band interpolation and search for valleys (8 atoms, 10 bands, 381 irreducible k-points): 21 s on 4 vCPUs (AMD EPYC).", "Together these used 3.1 vCPU-hours."]}}